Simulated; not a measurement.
{"formula": "YIr12B6", "space_group": "R-3m", "property": "plasma frequency and Fermi velocity", "method": {"name": "r²SCAN", "program": "The DFT code and BoltzTraP2 26.3.1", "known_error": "In our tests on 28 metals, its plasma frequencies missed the measured ones by 13% in the median and were mostly too high, most of all in the magnets Fe and FeSn, at 1.7 and 2.6 times the measured."}, "notes": ["BoltzTraP2 interpolated the bands from 781 irreducible k-points. The sums over the Fermi surface are at 300 K, without spin–orbit coupling. The plasma frequency is Drude's, unscreened. All electrons are taken to have one mean free path λ, which isn't calculated. Correlations that make electrons heavier are left out."], "values": {"plasma_frequency_eV": 2.67, "rms_fermi_velocity_1e5_m_per_s": 2.17, "resistivity_times_mean_free_path_1e-16_ohm_m2": 16.7, "lowest_plasma_frequency_eV": 2.64, "highest_plasma_frequency_eV": 2.73, "resistivity_times_mean_free_path_along_best_axis_1e-16_ohm_m2": 16.0, "resistivity_times_mean_free_path_along_worst_axis_1e-16_ohm_m2": 18.1}, "structure": {"cell": {"a": 10.251, "c": 8.07}, "sites": [["Y", "3a", 0, 0, 0], ["Ir", "18g", 0.3644, 0, 0.5], ["Ir", "18h", 0.0868, 0.9132, 0.358], ["B", "18h", 0.1452, 0.8548, 0.6254]], "relaxed_in": "r²SCAN", "starting_structure": "a calculated one from the Alexandria database"}, "ground_state": {"method": "r²SCAN", "program": "dft", "energy_above_hull_meV_per_atom": 97, "magnetic_order": "none"}, "notes_on_the_results": {"notes": ["The plasma frequency is 2.64 eV in the ab plane and 2.73 along c, with a root mean square of 2.67. On their own k-mesh, these sums have 0.75 states per eV and atom at the Fermi level.", "The resistivity times λ is 16.0 × 10⁻¹⁶ Ω m² in the ab plane and 18.1 along c, with a harmonic mean of 16.7."]}, "run_times": {"this_property": ["r²SCAN single point with band energies, 7 runs (19 atoms, 6×6×6 k-mesh): from 14 s (bands at 44 k-points) to 47 s (bands at 781 k-points) on 16 vCPUs (Intel Xeon), summing to 4.0 min.", "BoltzTraP2, band interpolation and Boltzmann transport, 4 runs (19 atoms, 11 bands): from 5 s (44 irreducible k-points) to 7 s (781 irreducible k-points) on 4 vCPUs (AMD EPYC), summing to 23 s.", "Together these used 65 vCPU-minutes."]}}